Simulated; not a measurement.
{"formula": "NaHg2O2Cl", "space_group": "P6_222", "property": "refractive index and optical absorption", "method": {"name": "r²SCAN by independent particles, moved to HSE06's gap, without excitons, local fields, phonons or spin–orbit coupling", "program": "dft", "known_error": "In our tests on 54 crystals with direct gaps over 1.2 eV, it missed the refractive index measured below the gap by 3% on average, while Abbe numbers were about a quarter too high, and absorption near the edge was often only half the measured."}, "notes": ["If p, d or f levels of Hg form a band edge, spin–orbit coupling mixes them, which can brighten a weak or forbidden transition, though not one that parity forbids, and can shrink the spread between polarisations.", "The onsets share the error of HSE06's gap. In our tests on 150 semiconductors to which it gave 1 to 4 eV, HSE06 missed the measured gap by 0.3 eV on average, and was up to about 1 eV too narrow in ionic ones.", "Coordinates of k are in the reciprocal axes of the conventional cell.", "The remaining notes are on the crystal's structure and ground state.", "The gap in r²SCAN is typically 20 to 30% too narrow, by our tests."], "caution": "Some of these results are doubtful; see the notes after them.", "structure": {"cell": {"a": 6.543, "c": 9.615}, "sites": [["Na", "3a", 0, 0, 0], ["Hg", "6f", 0.5, 0, 0.1724], ["O", "6j", 0.1472, 0.2944, 0.5], ["Cl", "3d", 0.5, 0, 0.5]], "relaxed_in": "r²SCAN", "starting_structure": "a calculated one from the Open Quantum Materials Database"}, "values": {"refractive_index_at_long_wavelengths": 1.95, "electronic_permittivity": 3.82, "refractive_index_at_589_nm": 2.01, "refractive_index_at_589_nm_by_polarisation": {"across c": 2.06, "along c": 1.9}, "birefringence_at_long_wavelengths": 0.146, "birefringence_at_589_nm": 0.161, "abbe_number": 25, "onset_of_direct_absorption_at_1_per_μm_eV": 4.31, "onset_above_band_gap_eV": 0.91, "onset_of_direct_absorption_at_10_per_μm_eV": 4.66, "direct_absorption_at_589_nm_per_μm": 0, "efficiency_of_an_ideal_solar_cell_0.5_μm_thick_by_direct_absorption_percent": 0.1}, "ground_state": {"method": "r²SCAN", "program": "dft", "energy_above_hull_meV_per_atom": 0, "magnetic_order": "none"}, "notes_on_the_results": {"notes": ["Every transition is moved up by 1.04 eV, which makes the least direct gap 3.58 eV, as in HSE06. The band gap in HSE06 is 3.40 eV, and without phonons nothing is absorbed between the two.", "The transition across r²SCAN's least direct gap, at a point near k = (0, 0, 0.07), is forbidden or nearly so: its Kane energy 2|p|²/m is under 0.01 eV. The first transition at that point whose mean Kane energy is 1 eV or more lies 0.88 eV higher.", "Direct absorption that is under 1 per μm, but can still matter in a thick piece, begins at the least direct gap of 3.58 eV.", "Some polarisation reaches 1 per μm at 3.99 eV, and at 4.36 eV all of them do, a spread of 0.37 eV. By axis, it is first reached at 4.36 eV across c and 3.99 eV along c.", "Up to 11 eV, the mean ε₂, smoothed by 0.1 eV, has a peak of 5.8 at 7.0 eV.", "Spin–orbit coupling, which is left out, narrows the least direct gap by 0.05 eV, and may move the onsets by as much."]}, "run_times": {"this_property": ["HSE06 single point with band energies (18 atoms, 48 k-points, bands at 5 k-points): 86 s on 16 vCPUs (Intel Xeon).", "r²SCAN single point with independent-particle optics (18 atoms, 75 k-points, 171 bands, k·p interpolation between the k-points): 2.2 min on 4 vCPUs (Intel Xeon).", "r²SCAN single point with independent-particle optics (18 atoms, 75 k-points, 1 k-point for the optics, 33 empty bands): 30 s on 4 vCPUs (Intel Xeon).", "Together these used 34 vCPU-minutes."]}}